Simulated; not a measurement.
{"formula": "KGa(SeO4)2", "space_group": "C2/m", "property": "lattice thermal conductivity", "of": {"temperature_K": 600}, "method": {"name": "the phonons' Boltzmann equation by relaxation times, with three-phonon and isotope scattering, and wave-like tunnelling between branches, on forces from r²SCAN", "program": "The DFT code and phono3py 4.13, with our own scripts for the force constants", "known_error": "In our tests near 300 K, some in PBEsol, crystals that were too anharmonic for this method or had imaginary modes came out at 0.3 to 4 times the measured value."}, "notes": ["The crystal is taken as perfectly ordered, and any mixing of its elements on one kind of site, as in a solid solution, would usually lower the conductivity, and greatly if their masses differ widely.", "An element's sites are numbered in the order in which the structure lists them.", "Wavevectors q are in the reciprocal axes of the conventional cell.", "The remaining notes are on the crystal's structure and ground state.", "The gap in r²SCAN is typically 20 to 30% too narrow, by our tests."], "caution": "Some of these results are doubtful; see the notes after them.", "values": {"conductivity_W_per_m_K": null}, "structure": {"cell": {"a": 8.226, "b": 5.373, "c": 7.944, "beta": 95.74}, "sites": [["K", "2a", 0, 0, 0], ["Ga", "2c", 0, 0, 0.5], ["Se", "4i", 0.3753, 0, 0.698], ["O", "4i", 0.2363, 0, 0.5335], ["O", "4i", 0.3111, 0, 0.8831], ["O", "8j", 0.0066, 0.2515, 0.3181]], "relaxed_in": "r²SCAN", "starting_structure": "a calculated one, made by putting other elements into a structure from the Materials Project or the Crystallography Open Database and relaxing it with the learned potential PET-OMat"}, "ground_state": {"method": "r²SCAN", "program": "dft", "energy_above_hull_meV_per_atom": 0, "magnetic_order": "none"}, "notes_on_the_results": {"notes": ["The conductivity isn't settled, since the fitted force constants give imaginary phonons, among them one of 15i cm⁻¹ at q = (1, 0, 1/2) (in the Brillouin zone of C2/m), with 65% of its kinetic energy on O (51% on O3) and 30% on K, so the crystal may be unstable at 0 K in this method, though the error from the fit or the k-points can be as large in a soft mode.", "With the imaginary modes simply left out, phono3py gives 1.1 W/(m K) at 600 K, as a mean over directions, with principal values from 0.62 to 1.7. That is by relaxation times and tunnelling, and without four-phonon scattering. It may be far off, and counts as no value. In our test in DFT, five real crystals with modes of up to 110i cm⁻¹ came out at 0.3 to 1.9 times their measured conductivities.", "In its harmonic spectrum, by frozen waves, a mode at Γ or on the zone's boundary is too soft, beside the calculation's noise, to be sure of its frequency or that it's real."]}, "run_times": {"this_property": ["Drawing of randomly displaced supercells: 2 s on 4 vCPUs (Intel Xeon).", "r²SCAN single point, 82 runs: from 12 s (36 atoms, 6 k-points) to 64 s (48 atoms, 2×2×2 k-mesh) on 4 vCPUs (Intel Xeon), summing to 35 min.", "r²SCAN single point, 40 runs: from 5 s (36 atoms, 16 k-points) to 20 s (60 atoms, 2×2×2 k-mesh) on 16 vCPUs, summing to 7.2 min.", "r²SCAN DFPT permittivity and Born charges with their ground state (12 atoms, 63 k-points, further k-points of its own for the field's response): 22 s on 16 vCPUs (Intel Xeon).", "phono3py, harmonic phonons, after a fit of force constants to given forces (12 atoms, 630 q-points): 69 s on 16 vCPUs (AMD EPYC).", "phono3py, phonon Boltzmann transport by relaxation times with three-phonon scattering, after a fit of force constants to given forces (12 atoms, 630 q-points): 4.0 min on 16 vCPUs (AMD EPYC).", "Together these used 5.7 vCPU-hours."]}}